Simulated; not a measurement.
{"title": "Be dissolved in Ti₅Si₃", "series": ["Be in silicides, between the sites", "Be in silicides, on a metal's site", "Be in silicides, on a non-metal's site", "Guests in Ti₅Si₃, between the sites", "Guests in Ti₅Si₃, on the Si site", "Guests in Ti₅Si₃, on the Ti site"], "method": "Plane-wave PAW DFT in our DFT code, in a neutral periodic cell of the ideal crystal, of fixed size, at 0 K, with no zero-point energy or spin–orbit coupling. The learned potential PET-OMat-S 1.0 proposed starting structures, and gives none of the values. r²SCAN relaxed them with quicker settings: a 2×2×2 k-mesh, a smearing of 0.2 eV, coarser grids, larger cores for a host's late metals, and plane waves that fade out around 390 eV. r²SCAN's energies are single points at those structures, on a 5×5×5 mesh (interpolated from a coarser one) with that cutoff at 390 eV and a search for lower electronic and magnetic states, and are extrapolated from a smearing of 0.1 eV to none. PBEsol, RPBE and optB86b-vdW gave single points on the coarse mesh, with spin only where r²SCAN has moments and with those structures stretched to each one's own lattice, and take r²SCAN's correction for the mesh.", "definitions": "A solution energy is that of putting one guest atom in the crystal, and is positive where that costs energy. The guest comes from hexagonal close-packed Be. A removed host atom goes to a reservoir at either of two limits. Each is where the host meets that pure element (hexagonal close-packed Ti; diamond-cubic Si) or, if that comes first, where the other element's vacancies cost nothing. Each method has its own limits, which are named as in r²SCAN. These are outer bounds, which ignore antisites, the host's other compounds and any that the guest would form. A relaxation volume is by how much the defect would swell the crystal at a fixed shape (which the bulk modulus also assumes), from the cell's pressure. The strain energy is roughly what that swelling would take off the solution energy, and hasn't been taken off. A route's highest saddle includes the making of any vacancy, and so is its activation energy in equilibrium, along its easiest direction. Routes and sites that aren't listed aren't compared, and may be lower.", "known_errors": "These solution energies haven't been checked against measurements. Interstitials' barriers in compounds haven't been checked against measurements. In compounds, activation energies were on average 51% off the measured ones, and 9 of 10 were too high. That misses our mark for the values. In tests, a final mesh 1.6 times as dense moved 9 solution energies by 0.03 eV on average (0.9% of their size, and 0.06 eV at most). Cells of twice the size moved 15 solution energies by 0.05 eV on average (1.4% of their size, and 0.19 eV at most). VASP in our DFT code's place moved 9 solution energies by 0.01 eV on average (0.3% of their size, and 0.03 eV at most).", "doubts": ["Some of these results are doubtful; see the notes after them."], "host": {"name": "Ti₅Si₃", "structure": "Mn₅Si₃ type", "space_group": "P6_3/mcm (193)", "r²SCAN lattice constants, Å": [7.444, 7.444, 5.113], "r²SCAN bulk modulus, GPa": 148, "supercell": "144 sites, at least 12.89 Å from their images", "formation energy, eV per atom": {"r²SCAN": -0.81, "PBEsol": -0.84, "RPBE": -0.75, "optB86b-vdW": -0.78}, "r²SCAN chemical potentials, in eV from the pure elements'": {"Ti-rich": {"Ti": 0.0, "Si": -2.17}, "Si-rich": {"Ti": -1.3, "Si": 0.0}}}, "sites": {"on the Ti site": {"solution energy, eV": {"against pure Ti": {"r²SCAN": 1.87, "PBEsol": 1.75, "RPBE": 1.71, "optB86b-vdW": 1.74}, "Ti-rich": {"r²SCAN": 1.87, "PBEsol": 1.75, "RPBE": 1.71, "optB86b-vdW": 1.74}, "Si-rich": {"r²SCAN": 0.56, "PBEsol": 0.41, "RPBE": 0.5, "optB86b-vdW": 0.5}}, "agreement": "r²SCAN, PBEsol, RPBE and optB86b-vdW put its value against pure Ti from 1.71 to 1.87 eV, a spread of 9% of r²SCAN's value.", "in r²SCAN": {"guest's nearest atoms' distances, Å": {"Ti": [2.51, 2.51, 3.11, 3.11, 3.12, 3.12, 3.12, 3.12], "Si": [2.59, 2.59, 2.59, 2.59, 2.59, 2.59]}, "guest's moment, μB": 0.02, "relaxation volume, Å³": -7.0, "those distances in the perfect crystal, Å": {"Ti": [2.56, 2.56, 3.12, 3.12, 3.12, 3.12, 3.12, 3.12], "Si": [2.63, 2.63, 2.63, 2.63, 2.63, 2.63]}, "guest's distance from the site, Å": 0.0, "largest move of a host atom, Å": 0.05, "strain energy of the fixed cell, eV": 0.01, "atoms around the guest (x y z from it, Å)": "Ti 0.00 0.00 -2.51; Ti 0.00 0.00 2.51; Si -1.44 -1.74 -1.25; Si -2.23 -0.38 1.25; Si -0.79 2.13 -1.25; Si 1.45 -1.74 1.25; Si 2.24 -0.38 -1.25; Si 0.79 2.13 1.25; Ti 0.94 -2.68 -1.28; Ti -0.93 -2.68 1.29; Ti -2.79 0.54 -1.29; Ti -1.86 2.15 1.29; Ti 2.79 0.54 1.29; Ti 1.86 2.15 -1.29", "each Wyckoff site's energy over the lowest, with the quicker settings, eV": [["4d", 0.0], ["6g", 0.71]]}}, "on the Si site": {"solution energy, eV": {"against pure Si": {"r²SCAN": 1.98, "PBEsol": 2.15, "RPBE": 1.84, "optB86b-vdW": 1.97}, "Ti-rich": {"r²SCAN": -0.2, "PBEsol": -0.09, "RPBE": -0.16, "optB86b-vdW": -0.1}, "Si-rich": {"r²SCAN": 1.98, "PBEsol": 2.15, "RPBE": 1.84, "optB86b-vdW": 1.97}}, "agreement": "r²SCAN, PBEsol, RPBE and optB86b-vdW put its value against pure Si from 1.84 to 2.15 eV, a spread of 16% of r²SCAN's value.", "in r²SCAN": {"guest's nearest atoms' distances, Å": {"Ti": [2.52, 2.52, 2.6, 2.6, 2.6, 2.6, 2.65, 2.75, 2.75], "Si": [3.01, 3.02]}, "guest's moment, μB": 0.0, "relaxation volume, Å³": -2.5, "those distances in the perfect crystal, Å": {"Ti": [2.56, 2.56, 2.63, 2.63, 2.63, 2.63, 2.66, 2.77, 2.77], "Si": [3.02, 3.02]}, "guest's distance from the site, Å": 0.0, "largest move of a host atom, Å": 0.05, "strain energy of the fixed cell, eV": 0.0, "atoms around the guest (x y z from it, Å)": "Ti 2.34 -0.92 0.00; Ti -0.37 -2.49 0.00; Ti -2.23 -0.36 1.28; Ti 1.43 1.75 1.27; Ti -2.23 -0.36 -1.27; Ti 1.43 1.75 -1.27; Ti -1.32 2.29 0.00; Ti 0.52 -0.91 -2.54; Ti 0.52 -0.91 2.54; Si -0.81 1.40 -2.55; Si -0.81 1.40 2.55"}}, "added, as an interstitial": {"solution energy, eV": {"r²SCAN": 0.84, "PBEsol": 0.74, "RPBE": 0.75, "optB86b-vdW": 0.69}, "agreement": "r²SCAN, PBEsol, RPBE and optB86b-vdW put it from 0.69 to 0.84 eV, a spread of 18% of r²SCAN's value.", "in r²SCAN": {"form": "The guest lies off the sites, 2.26 Å from the nearest.", "guest's nearest atoms' distances, Å": {"Ti": [2.35, 2.35, 2.35, 2.35, 2.35, 2.35]}, "guest's moment, μB": 0.01, "relaxation volume, Å³": 7.2, "atoms around the guest (x y z from it, Å)": "Ti 0.96 -1.66 -1.36; Ti -0.96 1.66 1.35; Ti -0.96 -1.67 1.35; Ti 1.92 0.00 1.36; Ti -1.92 0.00 -1.36; Ti 0.96 1.67 -1.35; Si 2.91 0.00 -1.25; Si -1.46 -2.52 -1.25; Si 1.45 -2.52 1.25; Si 1.45 2.52 1.25; Si -2.91 0.00 1.25; Si -1.46 2.52 -1.25", "strain energy of the fixed cell, eV": 0.01}}}, "compared": {"Ti-rich": {"lowest of these sites": {"r²SCAN": "Si site", "PBEsol": "Si site", "RPBE": "Si site", "optB86b-vdW": "Si site"}, "each route's highest saddle over the guest on its lowest site, eV": {"as an interstitial": {"r²SCAN": 2.45, "PBEsol": 2.18, "RPBE": 2.3, "optB86b-vdW": 2.13}, "by Ti vacancies": {"r²SCAN": 7.36, "PBEsol": 7.23, "RPBE": 6.81, "optB86b-vdW": 6.98}}, "lowest of these routes": {"r²SCAN": "as an interstitial", "PBEsol": "as an interstitial", "RPBE": "as an interstitial", "optB86b-vdW": "as an interstitial"}}, "Si-rich": {"lowest of these sites": {"r²SCAN": "Ti site", "PBEsol": "Ti site", "RPBE": "Ti site", "optB86b-vdW": "Ti site"}, "each route's highest saddle over the guest on its lowest site, eV": {"as an interstitial": {"r²SCAN": 1.69, "PBEsol": 1.69, "RPBE": 1.63, "optB86b-vdW": 1.53}, "by Ti vacancies": {"r²SCAN": 3.99, "PBEsol": 4.05, "RPBE": 3.74, "optB86b-vdW": 3.9}}, "lowest of these routes": {"r²SCAN": "as an interstitial", "PBEsol": "as an interstitial", "RPBE": "as an interstitial", "optB86b-vdW": "as an interstitial"}}}, "notes_on_the_results": {"doubts": ["The route by Ti vacancies has doubts, which its own record lists."]}, "run_times": ["r²SCAN relaxation of the perfect supercell, in our DFT code (144 atoms): 132 s on 16 vCPUs (AMD EPYC).", "r²SCAN single points at the full cutoff, on the fine mesh with a search for lower electronic states, and on the coarse mesh, in our DFT code (144 atoms): 1,320 s on 32 vCPUs (AMD EPYC).", "single points in PBEsol, RPBE, optB86b-vdW, in our DFT code (144 atoms): 230 s on 8 vCPUs (AMD EPYC).", "relaxations of a reference crystal or molecule in each functional, in our DFT code, 8 runs (2 to 16 atoms): 5 to 34 s each on 8 vCPUs (AMD EPYC).", "a search for single sites' forms with the learned potential PET-OMat-S 1.0, which only proposes structures, 2 runs (144 atoms): 43 to 107 s each on 4 vCPUs (AMD EPYC).", "r²SCAN relaxations of one site, in our DFT code, 2 runs (144 atoms): 216 to 861 s each on 8 vCPUs (Intel Xeon 6975P-C, Intel Xeon Platinum 8375C).", "r²SCAN single points at the full cutoff, on the fine mesh with a search for lower electronic states, and on the coarse mesh, in our DFT code, 6 runs (144 to 145 atoms): 104 to 195 s each on one H100.", "single points in PBEsol, RPBE, optB86b-vdW, in our DFT code, 3 runs (144 to 145 atoms): 17 to 57 s each on one H100.", "a search for forms and paths with the learned potential PET-OMat-S 1.0, which only proposes structures (145 atoms): 648 s on 8 vCPUs (AMD EPYC).", "a stretch of the search for the lowest path, which is many r²SCAN relaxations and elastic bands, in our DFT code (145 atoms): 141 s on one H100."]}